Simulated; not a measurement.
{"formula": "Rb2AgCoO4", "space_group": "Amm2", "property": "orbital make-up of the electronic states", "method": {"name": "r²SCAN+U (U = 2.3 eV on Co), with Löwdin's projections of the states", "program": "our DFT code", "known_error": "In our tests on eleven compounds of Cr to Ni, VASP's U, which acts on other orbitals than our DFT code's, gave the d states 1 to 9 points more of the valence edge, in one made the lowest empty state another band's, and moved the d states' centre up by up to 0.4 eV and the anion's p down by up to 0.6 in the five where those were compared, while another choice of orbitals often changes a share by 10 to 60% of itself."}, "notes": ["Our DFT code projects the states on free atoms' orbitals, made orthogonal by Löwdin's method, and our own script averages over energy, so counts and shares are approximate.", "A shell's centre is the mean energy of the middle 80% of its filled states, over all its element's atoms, and its marks are the means around their 10% and 90% points. Its count includes its share of the bonds, so a formally empty shell has one too.", "What a shell has below the lowest energy that is counted, as in the 2s bands of N, O and F, is left out, so its count can be short.", "Energies are from the valence-band top, and states are counted down to −12 eV, or −17 for Rb 4p. A shell may have gaps between its marks, so its centre is a mean and needn't be a level. Weight in a distant band can pull a mark far out, and the centre too.", "The U lowers the filled states of the shell that it acts on and raises the empty ones, so these figures depend on its size.", "The shares of the highest filled and the lowest empty state are means over any states that are degenerate with them. Those within 0.3 eV can differ, since a flatter band nearby can outweigh that state.", "The rest of the states lies in shells that aren't named, such as most elements' outer s, or in no orbital, as between the atoms. Most metals' empty p shells aren't projected on, so their neighbours' counts and shares take in part of that weight.", "These states are calculated without spin–orbit coupling, which would split Rb 4p.", "The remaining notes are on the crystal's structure and ground state.", "In our tests on oxides, the gap in r²SCAN with a U missed measured ones by 0.5 eV on average, and was about as often too wide as too narrow.", "r²SCAN+U can choose the wrong magnetic order, or give one to a crystal that really has none."], "caution": "The crystal's structure or ground state is in some doubt; see the notes after the results.", "structure": {"cell": {"a": 5.72, "b": 4.672, "c": 12.24}, "sites": [["Rb", "2a", 0, 0, 0], ["Rb", "2b", 0.5, 0, 0.3986], ["Ag", "2a", 0, 0, 0.7026], ["Co", "2b", 0.5, 0, 0.698], ["O", "4c", 0.2635, 0, 0.5965], ["O", "4c", 0.2726, 0, 0.804]], "relaxed_in": "r²SCAN+U (U = 2.3 eV on Co)", "starting_structure": "a calculated one from the Open Quantum Materials Database"}, "values": {"filled_shells": {"Rb 4p": {"electrons_per_atom": 6.0, "centre_eV": -9.51, "lower_mark_eV": -9.8, "upper_mark_eV": -9.2}, "Ag 4d": {"electrons_per_atom": 9.0, "centre_eV": -4.14, "lower_mark_eV": -5.6, "upper_mark_eV": -1.3}, "Co 3d": {"electrons_per_atom": 7.0, "centre_eV": -3.04, "lower_mark_eV": -5.1, "upper_mark_eV": -0.5}, "O 2p": {"electrons_per_atom": 5.0, "centre_eV": -2.05, "lower_mark_eV": -5.1, "upper_mark_eV": -0.5}}, "shares_within_0.3_eV_of_the_valence_band_top_percent": {"O 2p": 54, "Co 3d": 37, "Ag 4d": 5, "the rest": 4}, "shares_within_0.3_eV_of_the_conduction_band_bottom_percent": {"O 2p": 58, "Ag 4d": 34, "the rest": 7}, "shares_of_the_highest_filled_state_percent": {"Co 3d": 54, "O 2p": 41, "Ag 4d": 1, "the rest": 4}, "shares_of_the_lowest_empty_state_percent": {"O 2p": 54, "Ag 4d": 35, "the rest": 11}}, "ground_state": {"method": "r²SCAN+U", "program": "our DFT code", "energy_above_hull_meV_per_atom": 21, "magnetic_order": "antiferromagnetic"}, "notes_on_the_results": {"notes": ["The highest energy at which Rb 4p holds most of the states is −9.17 eV, and the next band begins 3.25 eV above that.", "The remaining notes are on the crystal's structure and ground state.", "The electrons with a U may settle in several states, and this is the lowest that a search found in this cell."]}, "run_times": {"this_property": ["Our DFT code, r²SCAN+U single point with density of states (16 atoms, 4×4×4 k-mesh, 576-point k-mesh for the density of states, spin-polarised): 1.9 min on 16 vCPUs (Intel Xeon)."]}}